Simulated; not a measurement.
{"formula": "ZrTa3C4", "space_group": "I4/mmm", "property": "barrier to an atom's migration", "of": {"atom": "C", "mechanism": "vacancy", "path": "the easiest that leads in all three directions"}, "method": {"name": "r²SCAN in a supercell, on paths from nudged elastic bands in the learned potential PET-MAD", "program": "The DFT code, with UPET 0.3.1 and ASE 3.30 for the paths", "known_error": ""}, "notes": ["The barrier is the least energy, above the lowest form of one isolated vacancy, at which the hops that were found join into one network in three directions. The energy to make the vacancy, its binding to other defects, and zero-point motion are left out.", "The supercell has 64 atoms and repeats every 9.0 Å, with the crystal's lattice held. The vacancy is neutral, since the crystal is a metal.", "The potential's own figures and the size corrections come from structures that the learned potential PET-MAD relaxed and DFT didn't. The potential was trained on r²SCAN.", "Each energy has its own size correction, for the strain between the defect and its periodic copies, which the potential finds in a cell of 320 atoms.", "An element's sites are numbered in the order in which the structure lists them.", "The search follows a limited number of forms and hops, and can miss a lower path.", "Fixed settings of the search for hops, unless a run says otherwise: BFGS relaxes the defect's forms to 0.015 eV/Å or for 150 steps, whichever comes first. Each hop is first relaxed halfway along, in up to 5 of the roomiest ways past the atoms in between. Only hops that may bear on a barrier, and a few more, get a band, by one of those ways. Another way gets one only if its middle lies below that band's top, so a lower way can be missed. A band starts with 5 to 9 images between its ends, and has springs of 1 eV/Å² and the improved tangent. FIRE moves it to 0.3 eV/Å or for 25 steps, and then, with its top image climbing and looser limits for the others, to 0.04 eV/Å or for 80 steps. A band that passes a resting place is split there. A top image that hasn't settled is then moved on its own, by BFGS. A hop is given up if its ends relax to other places, if over 0.12 eV/Å is left on its top image, or if an atom jumps over 2.2 Å between images. In a larger cell BFGS relaxes each form and saddle to 0.01 eV/Å or for 110 steps, with a saddle kept from moving along its unstable mode, or along its band if none is found. It counts as lost there if its fastest atom's distance to one of its 4 nearest neighbours changes by over 0.3 Å. Any band still running 120 minutes into the search is stopped, and so is any relaxation at 180 minutes.", "Fixed settings of the denser bands in PET-MAD: up to 12 hops that still have no saddle, and may decide the easiest path or the barrier that was asked for, get such bands from two starts, and keep the lower. Those have 7 to 35 images between their ends, whatever number the run has set, and springs of 5 eV/Å². FIRE moves them whole for up to 250 steps, and only then do their top images climb, by BFGS. They are given up 220 minutes into the search, and in this potential the search's other two limits on time are 180 minutes longer than usual.", "Fixed settings of DFT's correction of a hop: it takes up to 10 quasi-Newton steps, which start from the potential's force constants and move no atom over 0.2 Å. They end once the next is predicted to change the energy by under 0.02 eV, or 0.06 after the last that is allowed, and that change is added. A saddle whose first forces reach 0.15 eV/Å (rms) is also tested by a step off it, if any step is left.", "The values leave out spin–orbit coupling."], "values": {"barrier_in_all_three_directions_eV": 3.31, "hops_calculated_in_DFT": [{"between": "C2 and C2", "length_Å": 3.2, "direction": "along ⟨110⟩", "saddle_above_the_lowest_form_eV": 3.09}, {"between": "C2 and C1", "length_Å": 3.17, "direction": "along ⟨201⟩", "saddle_above_the_lowest_form_eV": 3.31}], "energy_above_the_lowest_form_eV": {"C2": 0.0, "C1": 0.04}, "neighbours_of_the_moving_atom": {"at_the_limiting_saddle": "2 Ta at 1.94 Å and 2 Zr at 2.57 Å", "nearest_other_atom_there": "Ta at 2.79 Å", "nearest_Ta_there_had_they_not_moved": "1.57 to 1.62 Å", "nearest_Ta_when_it_is_on_its_lattice_site": "4 at 2.26 Å"}, "size_correction_in_the_barrier_eV": -0.2, "by_the_learned_potential_alone": {"barrier_in_all_three_directions_eV": 2.77, "energies_along_the_limiting_hop_without_size_correction_eV": [0.0, 0.97, 2.38, 2.97, 2.54, 1.02, 0.02], "limiting_hop_bows_by_Å": 0.0}}, "structure": {"cell": {"a": 4.518, "c": 9.025}, "sites": [["Zr", "2a", 0, 0, 0], ["Ta", "2b", 0, 0, 0.5], ["Ta", "4d", 0, 0.5, 0.25], ["C", "4c", 0, 0.5, 0], ["C", "4e", 0, 0, 0.2532]], "relaxed_in": "r²SCAN", "starting_structure": "a calculated one, made by putting other elements into a structure from the Materials Project or the Crystallography Open Database and relaxing it with the learned potential PET-OMat"}, "ground_state": {"method": "r²SCAN", "program": "dft", "energy_above_hull_meV_per_atom": 17, "magnetic_order": "none"}, "notes_on_the_results": {"notes": ["As the potential relaxes it, without DFT, the vacancy is lowest at C2. It is as low at C1.", "On the potential's vacancy and saddle, r²SCAN found forces of 0.24 eV/Å (rms). Relaxing them in r²SCAN moved atoms by up to 0.07 Å. That took 1 step for the vacancy and 3 steps for the saddle.", "Of 10 candidate hops, the potential has a finished band for 2. The search dropped 6 of the 10 beforehand, for lying over about 5 eV halfway or for sliding to another resting place. Those with no finished band include one from C1 to C1, of 3.19 Å along ⟨110⟩, whose roughly relaxed middle lies at 4.56 eV.", "The easiest path, which crosses the crystal in the ab plane, takes 3.09 eV, by a calculation that rests partly on structures which only the potential relaxed.", "In the supercell the potential has 2.72 eV for the saddle that limits its own easiest path, and on the same structures, with no atom moved, a second potential, PET-OMat, has 3.43 eV."]}, "run_times": {"this_property": ["The learned potential PET-MAD, relaxations and nudged elastic bands for a vacancy's hops, then single points of the smaller cell in PET-OMat (63 atoms, at least 2 paths, minima and saddles relaxed again with 319 atoms): 5.4 min on 16 vCPUs (AMD EPYC).", "The learned potential PET-MAD, finite-difference Hessian to precondition DFT's steps, 4 runs (63 atoms): 54 to 75 s each on 4 vCPUs (AMD EPYC), summing to 4.4 min.", "r²SCAN single point, 14 runs (63 atoms, 75 k-points): 32 to 92 s each on 16 vCPUs (AMD EPYC), summing to 12 min.", "Together these used 4.8 vCPU-hours."]}}